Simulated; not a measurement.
{"formula": "YFe2Si2", "space_group": "I4/mmm", "property": "Raman spectrum", "method": {"name": "harmonic modes at Γ, from force constants by displacements in r²SCAN", "program": "The DFT code, with our own scripts for the modes and their symmetries", "known_error": "In our tests on 8 metals, half of 23 measured Raman lines were met within 2.1%, but three were 13 to 15% off."}, "notes": ["Only a few kinds of bond are examined in naming a mode's motion, so it may also stretch others.", "The lines' areas aren't calculated.", "Scattering by magnons is left out.", "The k-points can move a metal's low modes far: in our tests a denser mesh raised one by half in one metal, and made a large imaginary one real in another.", "The remaining notes are on the crystal's structure and ground state.", "r²SCAN can give a metal moments that are too large, or that the real one lacks, and can choose the wrong order."], "caution": "Some of these results are doubtful; see the notes after them.", "structure": {"cell": {"a": 3.863, "c": 10.454}, "sites": [["Y", "2a", 0, 0, 0], ["Fe", "4d", 0, 0.5, 0.25], ["Si", "4e", 0, 0, 0.3857]], "relaxed_in": "r²SCAN", "starting_structure": "a calculated one from the Materials Project"}, "values": {"lines_allowed_by_symmetry": 4, "strongest_line_cm-1": null, "strongest_line_percent_of_area": null, "strongest_line_efficiency_1e-9_per_cm_per_sr": null, "total_efficiency_1e-9_per_cm_per_sr": null, "lines": [{"frequency_cm-1": 158, "symmetry": "Eg", "kinetic_energy_and_motion": "Fe 79%, Si 21%"}, {"frequency_cm-1": 238, "symmetry": "B1g", "kinetic_energy_and_motion": "Fe 100%"}, {"frequency_cm-1": 358, "symmetry": "Eg", "kinetic_energy_and_motion": "Si 79%, Fe 21%; stretches Fe–Si"}, {"frequency_cm-1": 414, "symmetry": "A1g", "kinetic_energy_and_motion": "Si 100%; stretches Si–Si and Fe–Si"}], "optical_modes_by_where_symmetry_allows_them": {"Raman": "A1g + B1g + 2Eg", "infrared": "2A2u + 2Eu"}}, "ground_state": {"method": "r²SCAN", "program": "dft", "energy_above_hull_meV_per_atom": 0, "magnetic_order": "ferromagnetic"}, "notes_on_the_results": {"notes": ["In r²SCAN the crystal has no gap, so any laser would be in resonance.", "A separate calculation of its harmonic spectrum, by frozen waves, found no imaginary mode at its own wavevectors.", "The remaining notes are on the crystal's structure and ground state.", "Learned potentials relaxed some other structures of this formula and put them higher, and DFT didn't calculate them, so one may still be lower."]}, "run_times": {"this_property": ["r²SCAN finite-difference Γ-point phonons with their ground state (5 atoms, 1,125 k-points, spin-polarised): 1.9 min on 16 vCPUs (AMD EPYC)."]}}